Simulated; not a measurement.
{"material": "I4/mmm In(101) on Pm-3m RbGeI₃(110)", "family": "metals on semiconductors and insulators", "design": {"substrate": "RbGeI3", "film": "In", "fit": 1}, "method": "One abrupt interface between two stoichiometric slabs in vacuum, at 0 K, with the film strained to the substrate. Indices are on the axes of each space group's standard setting. Each crystal was relaxed beforehand in r²SCAN+rVV10 in VASP. The learned potential PET-MAD ranked its faces and endings, and with D3 chose the arrangement, and but for magnetic metals and some other magnets set the film's thinning and inner displacements and each slab's far face, which DFT holds as they are. r²SCAN+rVV10 in our DFT code (PAW, 480 eV, dipole correction) relaxed up to 6 Å on each side of the interface, and the same atoms of each slab alone, for up to three pairs of endings. The values are those of the pair with the highest work of separation less the cost of its two cuts, which is the potential's less what the bare slabs gain in DFT. Band edges are those of the unstrained bulk crystals in HSE06, plus any spin–orbit shift from r²SCAN in VASP, lined up by the atoms' potentials in each slab's middle, and followed to the interface along any field there.", "check_against_measurements": {"summary": "The barriers were compared with published measurements on 249 pairs, whatever face was measured and with a pair's two barriers related by its measured gap, and were 0.45 eV off for electrons and 0.53 for holes (root mean square), with the largest misses on wide gaps. Their differences between two substrates under one metal beat predicting none, though for electrons only narrowly without the gaps of over 5 eV, but those between two metals on one substrate didn't: they were 0.44 eV off against 0.38, though 70% of those measured at 0.2 eV or more had the right sign. The works were compared with those of 62 pairs, mostly from liquid drops on ceramics or glass and then raised by 28% (the median by which the solid metals' calculated surface energies exceed their liquids' measured surface tensions), and were 0.76 J/m² too high on average, most of all on nitrides, SiC and diamond, and their differences were worse than predicting none (1.04 against 0.54 J/m²). The dipole is unchecked. Where two metals' barriers were calculated to differ by 0.65 eV or more, the measured difference was typically a third of that, so a ranking of metals is the calculation's, and may not hold in real contacts. The 25 electron barriers that were calculated at 0.6 eV or less, with 1.5 eV or more for holes, were 0.5 eV too low on average. About a fifth of the library was added after this comparison: most of its magnets, ordered alloys and semimetals, every crystal of over 24 atoms, and those with Pr, Nd or a noble gas. Eleven electron barriers with those metals, seven of them Cr's, were then 0.77 eV off, or 0.43 without Cr on BN, which was 2.2 eV too low. Three more were stopped unfinished.", "properties": {"electron barrier": {"bar": "missed, with an error in a change of substrate of 0.63 eV, against a bar of 0.40 and 1.31 for predicting no change", "least_change_taken_as_resolved": "0.65 eV"}, "hole barrier": {"bar": "missed, with an error in a change of substrate of 0.80 eV, against a bar of 0.40 and 1.71 for predicting no change", "least_change_taken_as_resolved": "0.8 eV"}}, "failed": {"a barrier's change between two metals on one substrate": "an error of 0.44 eV, against a bar of 0.40 and 0.38 for predicting no change", "work of separation": "an error in a change of 1.04 J/m², against a bar of 0.45 and 0.54 for predicting no change"}}, "warnings": ["Nothing tests how far the two crystals would react in time, or whether this interface could be grown. Other faces, endings or oxygen contents can give very different values."], "caution": "Some of these results are doubtful; see the notes after them.", "substrate": {"formula": "RbGeI3", "space_group": "Pm-3m", "face": "(110)", "cells_in_the_ending": 1, "outer_planes_before_relaxing": "I, RbGeI at 2.1 Å (the cut goes through a plane of I₂, and leaves it partly filled, with I)", "on_the_relaxed_bare_face": "each element's outermost atom lies at a depth of 0.0 Å for I, 1.4 Å for Ge and 2.1 Å for Rb", "hse06_gap_eV": 0.36, "r2scan_rvv10_gap_without_spin_orbit_coupling_eV": 0.33, "spin_orbit_coupling_included": true, "bare_ionisation_energy_eV": 4.82, "bare_electron_affinity_eV": 4.46}, "film": {"formula": "In", "space_group": "I4/mmm", "face": "(101)", "cells_in_the_ending": 1, "outer_planes_before_relaxing": "In, In at 2.7 Å", "note": "The lattice lengths are the unstrained crystal's, and the bare levels the strained film's.", "bare_work_function_eV": 3.98}, "fit": "10 cells of In(101) on 2 of RbGeI₃(110), with [10-1] along [001], in 96.0 Å² and 110 atoms; the film is strained by +1.1% and −0.3% in the plane and −0.4% along its normal", "values": {"electron_barrier_eV": 0.1, "hole_barrier_eV": 0.26, "work_of_separation_J_per_m2": 0.25, "shortest_distance_across_A": 2.83, "interface_dipole_eV": -0.58}, "standard_errors": {}, "definitions": {"electron_barrier_eV": "The substrate's conduction edge less the Fermi level.", "hole_barrier_eV": "The Fermi level less the substrate's valence edge.", "work_of_separation_J_per_m2": "The energy to part the interface into two relaxed slabs, with the film still strained.", "shortest_distance_across_A": "The shortest distance between an atom of the substrate and one of the film.", "interface_dipole_eV": "How far joining raises the film's levels against the substrate's, from where a common vacuum level puts them."}, "search": ["the learned potential PET-MAD, with D3's dispersion, relaxed 32 placings, and has a work of separation of 0.22 J/m² for this one", "RbGeI₃ ends, before relaxing and in one cell of its face, in I, RbGeI at 2.1 Å (the cut goes through a plane of I₂, and leaves it partly filled, with I)"], "other_endings": [], "bonding": "shortest distance across 2.83 Å (In–Ge, the film's atom first); contacts within 1.17 times their covalent radii and 0.7 Å of both atoms' shortest: In–Ge 1.0 per nm² at 2.83 Å, In–I 2.1 per nm² at 3.17–3.26 Å", "structure": {"cell_A": [[5.826, 0.0, 0.0], [0.0, 16.478, 0.0], [0.0, 0.0, 50.4]], "symbols": "I Rb Ge I I I Rb Ge I I I Rb Ge I I I Rb Ge I I I Rb Ge I I I Rb Ge I I I Rb Ge I I I Rb Ge I I I Rb Ge I I I Rb Ge I I I Rb Ge I I I Rb Ge I I In In In In In In In In In In In In In In In In In In In In In In In In In In In In In In In In In In In In In In In In In In In In In In In In In In", "substrate_atoms": 60, "positions_from_the_learned_potential_A": [[2.94, 2.89, 6.53], [0.01, 4.06, 8.62], [2.96, 0.57, 7.94], [5.8, 0.08, 7.98], [2.91, 5.96, 10.09], [2.92, 1.71, 10.47], [0.0, 0.0, 12.32], [2.91, 4.12, 12.32], [0.0, 4.12, 12.32], [2.91, 2.06, 14.38], [2.91, 6.18, 14.38], [0.0, 4.12, 16.44], [2.91, 0.0, 16.44], [0.0, 0.0, 16.44], [2.91, 6.18, 18.5], [2.91, 2.06, 18.5], [0.0, 0.0, 20.56], [2.91, 4.12, 20.56], [0.0, 4.12, 20.56], [2.91, 2.06, 22.62], [2.91, 6.18, 22.62], [0.0, 4.12, 24.68], [2.91, 0.0, 24.68], [0.0, 0.0, 24.68], [2.9, 5.68, 26.66], [2.91, 1.79, 27.61], [0.01, 15.83, 28.25], [2.86, 4.24, 29.0], [0.08, 4.33, 29.45], [2.97, 7.42, 30.35], [2.94, 11.13, 6.53], [0.01, 12.3, 8.62], [2.96, 8.81, 7.94], [5.8, 8.32, 7.98], [2.91, 14.2, 10.09], [2.92, 9.95, 10.47], [0.0, 8.24, 12.32], [2.91, 12.36, 12.32], [0.0, 12.36, 12.32], [2.91, 10.3, 14.38], [2.91, 14.42, 14.38], [0.0, 12.36, 16.44], [2.91, 8.24, 16.44], [0.0, 8.24, 16.44], [2.91, 14.42, 18.5], [2.91, 10.3, 18.5], [0.0, 8.24, 20.56], [2.91, 12.36, 20.56], [0.0, 12.36, 20.56], [2.91, 10.3, 22.62], [2.91, 14.42, 22.62], [0.0, 12.36, 24.68], [2.91, 8.24, 24.68], [0.0, 8.24, 24.68], [2.92, 14.2, 26.53], [2.95, 10.16, 26.86], [0.04, 8.34, 28.33], [2.8, 12.23, 30.43], [0.14, 11.98, 29.72], [2.92, 14.98, 30.37], [0.74, 2.42, 43.87], [5.56, 4.07, 41.17], [1.65, 4.08, 38.56], [0.68, 2.46, 35.87], [5.44, 0.86, 33.31], [3.65, 4.07, 43.87], [2.65, 5.72, 41.17], [4.56, 5.73, 38.56], [3.6, 4.11, 35.91], [2.63, 2.54, 33.17], [0.74, 5.72, 43.87], [5.56, 7.36, 41.17], [1.65, 7.37, 38.56], [0.63, 5.65, 35.95], [5.58, 4.12, 32.91], [3.65, 7.37, 43.87], [2.65, 9.01, 41.17], [4.56, 9.02, 38.56], [3.5, 7.38, 35.86], [2.68, 5.71, 33.13], [0.74, 9.02, 43.87], [5.56, 10.66, 41.17], [1.65, 10.67, 38.56], [0.61, 8.98, 36.0], [5.6, 7.31, 33.33], [3.65, 10.66, 43.87], [2.65, 12.31, 41.17], [4.56, 12.32, 38.56], [3.51, 10.7, 35.93], [2.56, 9.02, 33.21], [0.74, 12.31, 43.87], [5.56, 13.96, 41.17], [1.65, 13.96, 38.56], [0.58, 12.25, 35.89], [5.45, 10.53, 33.21], [3.65, 13.96, 43.87], [2.65, 15.6, 41.17], [4.56, 15.61, 38.56], [3.44, 13.97, 35.84], [2.49, 12.26, 33.24], [0.74, 15.61, 43.87], [5.56, 0.77, 41.17], [1.65, 0.78, 38.56], [0.56, 15.61, 36.03], [5.47, 14.01, 33.31], [3.65, 0.78, 43.87], [2.65, 2.42, 41.17], [4.56, 2.43, 38.56], [3.57, 0.86, 36.0], [2.44, 15.82, 33.39]], "relaxed_positions_A": [[2.94, 2.89, 6.53], [0.01, 4.06, 8.62], [2.96, 0.57, 7.94], [5.8, 0.08, 7.98], [2.91, 5.96, 10.09], [2.92, 1.71, 10.47], [0.0, 0.0, 12.32], [2.91, 4.12, 12.32], [0.0, 4.12, 12.32], [2.91, 2.06, 14.38], [2.91, 6.18, 14.38], [0.0, 4.12, 16.44], [2.91, 0.0, 16.44], [0.0, 0.0, 16.44], [2.91, 6.18, 18.5], [2.91, 2.06, 18.5], [0.0, 0.0, 20.56], [2.91, 4.12, 20.56], [0.0, 4.12, 20.56], [2.91, 2.06, 22.62], [2.91, 6.18, 22.62], [0.0, 4.12, 24.68], [2.91, 0.0, 24.68], [0.0, 0.0, 24.68], [2.91, 5.7, 26.52], [2.91, 1.81, 27.33], [-0.0, 15.95, 28.27], [2.9, 4.38, 28.93], [0.02, 4.23, 29.28], [2.93, 7.16, 30.2], [2.94, 11.13, 6.53], [0.01, 12.3, 8.62], [2.96, 8.81, 7.94], [5.8, 8.32, 7.98], [2.91, 14.2, 10.09], [2.92, 9.95, 10.47], [0.0, 8.24, 12.32], [2.91, 12.36, 12.32], [0.0, 12.36, 12.32], [2.91, 10.3, 14.38], [2.91, 14.42, 14.38], [0.0, 12.36, 16.44], [2.91, 8.24, 16.44], [0.0, 8.24, 16.44], [2.91, 14.42, 18.5], [2.91, 10.3, 18.5], [0.0, 8.24, 20.56], [2.91, 12.36, 20.56], [0.0, 12.36, 20.56], [2.91, 10.3, 22.62], [2.91, 14.42, 22.62], [0.0, 12.36, 24.68], [2.91, 8.24, 24.68], [0.0, 8.24, 24.68], [2.92, 14.2, 26.5], [2.93, 10.14, 26.83], [0.02, 8.36, 28.36], [2.82, 12.3, 30.34], [0.08, 12.06, 29.68], [2.9, 15.05, 30.32], [0.59, 2.42, 43.94], [5.42, 4.07, 41.25], [1.51, 4.07, 38.63], [0.66, 2.48, 35.87], [5.48, 0.88, 33.18], [3.51, 4.07, 43.94], [2.51, 5.71, 41.25], [4.42, 5.72, 38.63], [3.54, 4.06, 35.93], [2.59, 2.49, 32.98], [0.59, 5.72, 43.94], [5.42, 7.36, 41.25], [1.51, 7.37, 38.63], [0.58, 5.68, 36.01], [5.53, 4.13, 32.95], [3.51, 7.36, 43.94], [2.51, 9.01, 41.25], [4.42, 9.02, 38.63], [3.49, 7.36, 35.97], [2.64, 5.74, 33.12], [0.59, 9.01, 43.94], [5.42, 10.66, 41.25], [1.51, 10.67, 38.63], [0.6, 9.01, 36.02], [5.56, 7.34, 33.3], [3.51, 10.66, 43.94], [2.51, 12.3, 41.25], [4.42, 12.31, 38.63], [3.52, 10.69, 35.95], [2.59, 9.03, 33.25], [0.59, 12.31, 43.94], [5.42, 13.95, 41.25], [1.51, 13.96, 38.63], [0.63, 12.28, 35.96], [5.51, 10.62, 33.11], [3.51, 13.96, 43.94], [2.51, 15.6, 41.25], [4.42, 15.61, 38.63], [3.52, 13.94, 35.96], [2.56, 12.29, 33.16], [0.59, 15.6, 43.94], [5.42, 0.77, 41.25], [1.51, 0.78, 38.63], [0.59, 15.64, 36.06], [5.51, 13.98, 33.26], [3.51, 0.77, 43.94], [2.51, 2.42, 41.25], [4.42, 2.43, 38.63], [3.56, 0.83, 36.01], [2.52, 15.75, 33.39]], "largest_force_eV_per_A": 0.048}, "notes_on_the_results": {"known_limit": "Against measurements of liquid metals on crystals with a gap, this method's works of separation did worse than predicting no change. They are those of ideal, clean faces, and can be many times the measured ones, above all on diamond, SiC and nitrides. ", "warnings": ["RbGeI₃'s bare levels, and so the dipole, are those of its partly filled plane, and may be far from a real surface's. So may the line-up, where the crystals hardly bond.", "The joined cell has rearranged, moving an atom of Ge in RbGeI₃ by 1.5 Å, and another search could end elsewhere.", "The calculated cell of In differs in shape from its measured one by over 5%, so the fit and the strains may not be the real crystal's."]}, "run_times": ["structure search with the learned potential PET-MAD and D3 (110 atoms): 107 s on 16 vCPUs (AMD EPYC).", "r²SCAN+rVV10 potentials and edges of a bulk crystal in our DFT code (5 atoms): 12 s on 16 vCPUs (Intel Xeon).", "HSE06 band edges of a bulk crystal in our DFT code (5 atoms): 18 s on 16 vCPUs (AMD EPYC).", "r²SCAN+rVV10 relaxation of a slab in our DFT code, 3 runs (50 to 110 atoms): 104 to 570 s each on 16 vCPUs (Intel Xeon).", "r²SCAN+rVV10 single point of a slab in our DFT code, 3 runs (50 to 110 atoms): 88 to 262 s each on 16 vCPUs (Intel Xeon)."]}